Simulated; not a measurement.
{"formula": "SrRu2Zn2B", "space_group": "P4/mmm", "property": "relaxed structure and formation energy", "method": {"name": "r²SCAN", "program": "dft", "known_error": "On alloys and other crystals with few anions or none in our tests, it missed measured formation enthalpies by 0.05 eV per atom and volumes by 1.5% on average. Its competing phases and elements may have used any of our builds. Put on one zero, their energies agreed within 0.13 meV per atom in nine of ten, but about one magnetic run in fifty ended in another state."}, "notes": ["A learned potential took the relaxation's first steps, and DFT finished it. No distortion of lower symmetry was looked for, except any that an order of spins or orbitals brings, so the crystal may be unstable against one.", "The hull is built from a list of measured and predicted phases of these elements, in the same method. Most of those were relaxed by a learned potential and then loosely by DFT, which in a few left the potential's cell as it was.", "In our tests the cohesive energies of 22 transition metals missed by 0.4 eV per atom on average, and a compound carries its elements' errors in proportion.", "The states at the Fermi level are averaged over about 0.1 eV.", "Our list of phases has no other structure of this formula, so none was compared."], "caution": "Some of these results are doubtful; see the notes after them.", "structure": {"cell": {"a": 4.207, "c": 5.659}, "sites": [["Sr", "1a", 0, 0, 0], ["Ru", "2e", 0, 0.5, 0.5], ["Zn", "2h", 0.5, 0.5, 0.2423], ["B", "1b", 0, 0, 0.5]], "relaxed_in": "r²SCAN", "before_relaxation": {"source": "a calculated one, made by putting other elements into a structure from the Materials Project or the Crystallography Open Database and relaxing it with the learned potential PET-OMat", "space_group": "P4/mmm", "cell": {"a": 4.226, "c": 5.719}, "sites": [["Sr", "1a", 0, 0, 0], ["Ru", "2e", 0, 0.5, 0.5], ["Zn", "2h", 0.5, 0.5, 0.2404], ["B", "1b", 0, 0, 0.5]]}}, "values": {"formation_energy_eV_per_atom": -0.246, "energy_above_hull_meV_per_atom": 30, "cohesive_energy_eV_per_atom": 4.17, "band_gap_eV": 0.0, "states_at_fermi_level_per_eV_per_atom": 0.63, "unenhanced_sommerfeld_coefficient_mJ_per_K2_per_mol_of_atoms": 1.49, "density_g_per_cm3": 7.15, "volume_Å3_per_atom": 16.69, "magnetic_order": "ferromagnetic", "kind_of_order_is_decided_in_this_method": false, "net_moment_μB_per_formula_unit": 0.57, "dimensions_of_bonding": 3, "is_polar": false, "nearest_neighbours_Å": {"Ru–B": 2.1, "Ru–Zn": 2.56, "Sr–B": 2.83}, "neighbours": {"Sr": "2 B at 2.83 Å (180° apart), 8 Zn at 3.28 Å and 8 Ru at 3.53 Å", "Ru": "2 B at 2.10 Å (180° apart), 4 Zn at 2.56 Å, 4 Ru at 2.97 Å and 4 Sr at 3.53 Å", "Zn": "4 Ru at 2.56 Å, 2 Zn at 2.74 and 2.92 Å and 4 Sr at 3.28 Å", "B": "4 Ru at 2.10 Å and 2 Sr at 2.83 Å [BRu₄Sr₂ octahedron]"}, "lowest_mixture_of_other_formulas": [{"formula": "SrRu2B2", "space_group": "I4/mmm", "share_of_atoms": 0.417, "formation_energy_eV_per_atom": -0.405, "structure_is_from": "Alexandria"}, {"formula": "SrZn5", "space_group": "Pnma", "share_of_atoms": 0.333, "formation_energy_eV_per_atom": -0.26, "structure_is_from": "the Materials Project"}, {"formula": "Ru", "share_of_atoms": 0.167}, {"formula": "SrZn2", "space_group": "Imma", "share_of_atoms": 0.083, "formation_energy_eV_per_atom": -0.246, "structure_is_from": "the Materials Project"}], "energy_above_that_mixture_meV_per_atom": 30}, "notes_on_the_results": {"notes": ["The formation energy is relative to fcc Sr (ferromagnetic in r²SCAN, unlike the real metal; the moments lower that metal by about 8 meV per Sr atom), hcp Ru, hcp Zn and α-rhombohedral B.", "The magnetic order is undecided, since the lowest states are too close to rank with confidence. DFT often gives a metal weak moments that the real one lacks, so this one's may not be real."]}, "run_times": {"relaxation_and_ground_state": ["The learned potential PET-MAD, first guess at the structure, which DFT may not use (6 atoms): 16 s on 4 vCPUs (AMD EPYC).", "r²SCAN single point, 11 runs: from 3 s (6 atoms, 360 k-points, light settings) to 44 s (12 atoms, 200 k-points, spin-polarised, light settings) on 4 vCPUs, summing to 2.6 min.", "r²SCAN single point (12 atoms, 180 k-points, spin-polarised, light settings): 20 s on 16 vCPUs (AMD EPYC).", "r²SCAN single point (6 atoms, 864 k-points, spin-polarised): 3 s on one H100 GPU.", "r²SCAN relaxation, 2 runs (6 atoms, 392 k-points, spin-polarised, 6 steps): 22 to 39 s each on 4 vCPUs (Intel Xeon).", "r²SCAN single point with band energies (6 atoms, 864 k-points, bands at 207 k-points, spin-polarised): 3 s on one H100 GPU.", "Together these used 21 vCPU-minutes and 6 s of an H100."]}}